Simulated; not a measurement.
{"conductor": "NiSi (MnP type)", "space_group": "Pnma", "boundary": "(110) twin boundary", "disorientation_deg": 67, "guest": "Ru in place of Ni", "series": ["The resistance that guests add to the (110) twin boundary of NiSi (MnP type)", "The resistance that Ru adds to conductors' grain boundaries"], "method": "Landauer transmission at zero bias between two semi-infinite perfect crystals, from plane-wave PAW DFT in our DFT code, in r²SCAN, PBEsol and LAK (the meta-GGA of Lebeda, Aschebrock and Kümmel), all on one structure. The junction's potential comes from a slab of 138 atoms, with about 15 Å or more of each crystal, k-points that span 38 Å or more, a Gaussian smearing of 0.1 eV and no search for lower electronic states. Each crystal's potential comes from a bulk run of its own. The plane waves fade out smoothly around 480 eV in r²SCAN, 360 eV in PBEsol and 570 eV in LAK. The conductance per area, G, is averaged over the electrons' energies at 300 K, with the atoms at rest, and is summed over 913 inequivalent k-points in r²SCAN, which the program refined. With G₁ and G₂ the perfect crystals' ballistic conductances, the specific resistance is 1/G − (1/G₁ + 1/G₂)/2, a formula that takes the arriving electrons' directions to be randomised. 1 fΩ m² is 10⁻¹⁵ Ω m². Those sizes and methods are of the cell with 2.94 guests per nm². The clean boundary has the same cutoffs, in its own repeat.", "structure_found_by": "The clean boundary is flat, ordered and at 0 K. 999 trials on interatomic potentials, ranked by the learned potential PET-MAD, proposed its forms, at the crystal's own composition. r²SCAN relaxed the best in a periodic bicrystal, whose boundaries are about 13 Å apart, and this is the lowest that ended soundly, or the simplest that ties with it. It was then set between two perfect crystals at r²SCAN's lattice, which were held at the offset of that bicrystal's grains, and r²SCAN relaxed the 18 Å between them again, in a slab with about 7 Å or more of each. At 1.47 guests per nm², a learned potential proposed the guest's sites, r²SCAN relaxed 5 of them, and the lowest sound one was taken. Each denser cell starts from that site in a smaller repeat, with no new search, so it needn't be the lowest form at its coverage, and whether it would form wasn't calculated. Every cell was relaxed as a bicrystal with guests at one of its two boundaries, whose grains could part and slide, and then between perfect crystals as the clean one was. The guests are an ordered array, and not a random one. The dilute guest had no moment over 0.1 μB, so no cell has spin.", "tests": "On 15 ordered grain boundaries in 11 conductors, 25 Å of each crystal in the slab changed the resistance by at most 0.5%. Relaxing a region about 10 Å thicker around each of those boundaries changed its resistance by at most 2%. As a second code, SIESTA with TBtrans repeated 200 of our smaller ordered boundaries in PBEsol, on the same structures and by the same formula. Of those, 95 had a guest, and 183 were drawn at random. It gave no result on 2 more. Our DFT code's whole resistance differed from SIESTA's by a median 1.3%, and by at most 20%. In seven null tests, in which the guest was the host's own atom in a shaken supercell, the resistance came within 1.5% of the clean boundary's, and our margin for a real change is twice that. Without the refined run, what the guests add in the main method moved by a median 0.2% of the clean boundary's resistance, and by at most 3%, in 51 cells of 19 cases. A null test at copper's coherent twin was then 3.6% off, so without that run the margin is 7% at a boundary that reflects under a tenth.", "lab_check": "We found no usable measurement of what a known amount of an impurity adds to a boundary's resistance. On elemental metals' clean boundaries this method missed its lab check, as in earlier studies, since real polycrystals resisted up to several times as much.", "the_dilute_site": {"about": "In r²SCAN, PBEsol and RPBE, on r²SCAN's structures, scaled to each method's lattice, at a fixed length and at 0 K. A negative energy favours the boundary over the guest's lowest such site in the bulk. In 20 tests, twice the area moved such an energy by about 0.04 eV on average (3 to 6% of the mean size), and by 0.2 eV at most. The lab check above isn't of these energies.", "sort": "in place of Ni", "distance_from_the_boundary's_plane_A": 1.28, "segregation_energy_eV": {"r²SCAN": -0.13, "PBEsol": -0.13, "RPBE": -0.1}}, "by_coverage": [{"guests_per_nm2": 1.47, "guests'_spacing_along_their_rows_and_between_those_A": [8.3, 8.2], "doubts": ["Some of these results are doubtful; see the notes after them."], "results": {"r²SCAN": {"specific_resistance_fOhm_m2": 1.43, "conductance_per_fOhm_m2": 0.3246, "perfect_crystal's_ballistic_conductance_per_fOhm_m2": 0.606, "percent_of_channels_reflected": 46.4, "program's_estimate_of_the_k_sum's_error_in_the_conductance_percent": 0.6}, "PBEsol": {"specific_resistance_fOhm_m2": 1.4, "conductance_per_fOhm_m2": 0.3314, "perfect_crystal's_ballistic_conductance_per_fOhm_m2": 0.617, "percent_of_channels_reflected": 46.3, "program's_estimate_of_the_k_sum's_error_in_the_conductance_percent": 0.5}, "LAK": {"specific_resistance_fOhm_m2": 1.45, "conductance_per_fOhm_m2": 0.3206, "perfect_crystal's_ballistic_conductance_per_fOhm_m2": 0.599, "percent_of_channels_reflected": 46.5, "program's_estimate_of_the_k_sum's_error_in_the_conductance_percent": 0.5}}, "clean_boundary's_specific_resistance_fOhm_m2": {"r²SCAN": 1.17, "PBEsol": 1.15, "LAK": 1.19}, "added_resistance_fOhm_m2": {"r²SCAN": 0.26, "PBEsol": 0.25, "LAK": 0.26}, "added_as_percent_of_the_clean": {"r²SCAN": 22, "PBEsol": 22, "LAK": 22}, "agreement": "All 3 methods with a value have it raise the resistance, by 22%.", "in_r²SCAN": {"guest's_neighbours_within_1.25_times_its_shortest_bonds_A": {"Si": [2.34, 2.35, 2.38, 2.41, 2.42, 2.55], "Ni": [2.66, 2.7, 2.71, 2.73, 2.77]}, "widening_over_the_clean_boundary_A": 0.04, "grains'_slide_from_the_start_A": 0.01, "largest_change_in_a_distance_under_3.5_A_from_the_start_A": 0.01, "guest's_Bader_charge_e": -0.96}, "notes_on_the_results": {"doubts": ["In r²SCAN and PBEsol and LAK this cell or the clean one lacks the second, refined self-consistent run, so their difference is less sure."]}}, {"guests_per_nm2": 2.94, "guests'_spacing_along_their_rows_and_between_those_A": [5.6, 6.1], "doubts": ["Some of these results are doubtful; see the notes after them."], "results": {"r²SCAN": {"specific_resistance_fOhm_m2": 1.76, "conductance_per_fOhm_m2": 0.293, "perfect_crystal's_ballistic_conductance_per_fOhm_m2": 0.605, "percent_of_channels_reflected": 51.6, "program's_estimate_of_the_k_sum's_error_in_the_conductance_percent": 0.5}, "PBEsol": {"specific_resistance_fOhm_m2": 1.71, "conductance_per_fOhm_m2": 0.3003, "perfect_crystal's_ballistic_conductance_per_fOhm_m2": 0.616, "percent_of_channels_reflected": 51.3, "program's_estimate_of_the_k_sum's_error_in_the_conductance_percent": 0.5}, "LAK": {"specific_resistance_fOhm_m2": 1.8, "conductance_per_fOhm_m2": 0.2887, "perfect_crystal's_ballistic_conductance_per_fOhm_m2": 0.599, "percent_of_channels_reflected": 51.8, "program's_estimate_of_the_k_sum's_error_in_the_conductance_percent": 0.6}}, "clean_boundary's_specific_resistance_fOhm_m2": {"r²SCAN": 1.17, "PBEsol": 1.15, "LAK": 1.19}, "added_resistance_fOhm_m2": {"r²SCAN": 0.59, "PBEsol": 0.56, "LAK": 0.61}, "added_as_percent_of_the_clean": {"r²SCAN": 50, "PBEsol": 49, "LAK": 51}, "agreement": "All 3 methods with a value have it raise the resistance, by 49% to 51%.", "in_r²SCAN": {"guest's_neighbours_within_1.25_times_its_shortest_bonds_A": {"Si": [2.34, 2.35, 2.38, 2.41, 2.41, 2.56], "Ni": [2.65, 2.7, 2.72, 2.73, 2.78]}, "widening_over_the_clean_boundary_A": 0.07, "grains'_slide_from_the_start_A": 0.02, "largest_change_in_a_distance_under_3.5_A_from_the_start_A": 0.08, "guest's_Bader_charge_e": -0.97}, "notes_on_the_results": {"doubts": ["In r²SCAN and PBEsol and LAK this cell or the clean one lacks the second, refined self-consistent run, so their difference is less sure."]}}], "the_boundary": {"about": "In r²SCAN, for the clean boundary in the periodic bicrystal. A bond joins unlike atoms within 2.94 Å. An atom is disturbed if its neighbours lie, as a root mean square, over a tenth of the shortest bond from their places in either grain.", "lattice_constants_A": [5.111, 3.345, 5.569], "energy_J_m2": 0.647, "excess_volume_A3_per_A2": -0.05, "repeat's_area_A2": 34.0, "the_boundary's_plane_is": "a glide plane", "disturbed_atoms_per_nm2": 35.3, "net_bonds_missing_per_nm2": 0.0, "shortest_distances_A": {"bicrystal": {"Ni–Ni": 2.6, "Ni–Si": 2.25, "Si–Si": 2.5}, "bulk": {"Ni–Ni": 2.64, "Ni–Si": 2.26, "Si–Si": 2.65}}}, "structure_at_2.94_guests_per_nm2": {"guest's_place_among_the_atoms_between_counted_from_0": 22, "repeat_in_the_plane_A": [[5.5689, 0.0, 0.0], [0.0, 6.1081, 0.0]], "lower_crystal": {"fills_the_heights_below_A": 3.461, "vectors_A": [[5.5689, 0.0, 0.0], [0.0, 6.1081, 0.0], [0.0, -1.8314, 2.7987]], "atoms_A": [["Ni", 8.012, 5.082, 5.582], ["Ni", 5.227, 6.239, 8.337], ["Ni", 5.908, 8.377, 9.737], ["Ni", 8.692, 7.221, 6.981], ["Si", 4.64, 5.814, 6.061], ["Si", 7.424, 5.507, 7.858], ["Si", 9.28, 7.646, 9.258], ["Si", 6.495, 7.952, 7.46]]}, "atoms_between_A": [["Si", 3.711, 5.206, 3.669], ["Ni", 0.341, 5.935, 4.139], ["Ni", 3.129, 2.955, 4.171], ["Si", 0.934, 3.686, 4.662], ["Si", 1.864, 1.236, 5.054], ["Ni", 5.232, 1.976, 5.524], ["Ni", 2.442, 5.086, 5.599], ["Si", 4.643, 5.823, 6.06], ["Si", 3.725, 3.382, 6.45], ["Ni", 0.337, 4.112, 6.953], ["Ni", 3.133, 1.131, 6.982], ["Si", 0.945, 1.856, 7.427], ["Si", 1.842, 5.545, 7.869], ["Ni", 5.227, 0.158, 8.319], ["Ni", 2.439, 3.301, 8.35], ["Si", 4.635, 4.038, 8.889], ["Si", 3.695, 1.571, 9.255], ["Ni", 0.32, 2.317, 9.634], ["Ni", 3.121, 5.415, 9.779], ["Si", 0.864, 6.096, 10.295], ["Si", 1.856, 3.724, 10.619], ["Ni", 5.261, 4.342, 11.217], ["Ru", 2.388, 1.466, 11.277], ["Si", 4.613, 2.172, 11.586], ["Si", 3.8, 5.856, 12.121], ["Ni", 3.163, 3.704, 12.582], ["Ni", 0.295, 0.579, 12.644], ["Si", 1.017, 2.809, 12.973], ["Si", 1.805, 5.252, 13.527], ["Ni", 5.232, 4.506, 13.897], ["Ni", 2.455, 1.327, 13.992], ["Si", 4.625, 0.674, 14.529], ["Si", 3.706, 3.084, 14.832], ["Ni", 0.352, 2.398, 15.313], ["Ni", 3.122, 5.358, 15.457], ["Si", 0.906, 4.623, 15.857], ["Si", 1.849, 0.99, 16.233], ["Ni", 5.235, 0.234, 16.761], ["Ni", 2.453, 3.23, 16.788], ["Si", 4.645, 2.496, 17.232], ["Si", 3.731, 4.922, 17.685], ["Ni", 0.351, 4.195, 18.138], ["Ni", 3.132, 1.073, 18.156], ["Si", 0.944, 0.345, 18.664], ["Si", 1.87, 2.786, 19.052], ["Ni", 5.238, 2.058, 19.518], ["Ni", 2.454, 5.05, 19.587], ["Si", 4.654, 4.313, 20.065], ["Si", 3.725, 0.655, 20.45], ["Ni", 0.352, 6.032, 20.941], ["Ni", 3.134, 2.903, 20.974], ["Si", 0.937, 2.177, 21.448]], "upper_crystal": {"fills_the_heights_above_A": 21.654, "vectors_A": [[-5.5689, 0.0, 0.0], [0.0, -6.1081, 0.0], [0.0, 1.8314, 2.7987]], "atoms_A": [["Ni", -2.438, 1.069, 18.177], ["Ni", 0.346, -0.088, 20.933], ["Ni", -0.334, -2.226, 22.332], ["Ni", -3.119, -1.069, 19.576], ["Si", 0.934, 0.337, 18.656], ["Si", -1.851, 0.644, 20.454], ["Si", -3.707, -1.494, 21.853], ["Si", -0.922, -1.801, 20.055]]}}, "run_times": ["r²SCAN relaxation between two leads, in our DFT code (92 atoms): 12 s on one H200.", "r²SCAN relaxation of a bicrystal and its third vector, in our DFT code (144 atoms): 212 s on 32 vCPUs (Intel Xeon).", "r²SCAN relaxation of a bicrystal and its third vector, in our DFT code (144 atoms): 18 s on one H200.", "r²SCAN relaxation between two leads, in our DFT code, 2 runs (92 to 184 atoms): 82 to 827 s each on 32 vCPUs (AMD EPYC, Intel Xeon).", "r²SCAN transmission in our DFT code (276 atoms): 326 s on one H100.", "PBEsol transmission in our DFT code (276 atoms): 287 s on one H100.", "LAK transmission in our DFT code (276 atoms): 711 s on one H100.", "r²SCAN transmission in our DFT code, 2 runs (138 atoms): 1,313 to 3,402 s each on 32 vCPUs (AMD EPYC, AMD EPYC 9755).", "PBEsol transmission in our DFT code, 2 runs (138 atoms): 1,581 to 1,944 s each on 32 vCPUs (Intel Xeon).", "LAK transmission in our DFT code, 2 runs (138 atoms): 1,418 to 4,557 s each on 32 vCPUs (AMD EPYC, Intel Xeon).", "r²SCAN relaxation of a bicrystal and its third vector, in our DFT code, 2 runs (72 atoms): 42 to 66 s each on 16 vCPUs (AMD EPYC)."]}